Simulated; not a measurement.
{"formula": "Ag6SnBi", "space_group": "P-6m2", "property": "orbital make-up of the electronic states", "method": {"name": "r²SCAN, with Löwdin's projections of the states", "program": "our DFT code", "known_error": "In our tests on 61 crystals, our DFT code and VASP agreed within 0.05 eV on a centre and 1 point on a share nine times in ten, but another choice of orbitals often changes a share by 10 to 60% of itself, and typically moves a centre by 0.1 eV, or by 0.3 for an early metal's d and 0.7 for a metal's p."}, "notes": ["Our DFT code projects the states on free atoms' orbitals, made orthogonal by Löwdin's method, and our own script averages over energy, so counts and shares are approximate.", "A shell's centre is the mean energy of the middle 80% of its filled states, over all its element's atoms, and its marks are the means around their 10% and 90% points. Its count includes its share of the bonds, so a formally empty shell has one too.", "Energies are from the Fermi level, and states are counted down to −12 eV, or −17 for Sn 5s, Sn 5p, Bi 6s and Bi 6p. A shell may have gaps between its marks, so its centre is a mean and needn't be a level. Weight in a distant band can pull a mark far out, and the centre too.", "Densities of states are of both spins, and are converged to about 5%, except beside narrow peaks and in dips. Those at the Fermi level are averaged over about 0.1 eV, so beside a steep edge they take in its tail.", "The rest of the states lies in shells that aren't named, such as most elements' outer s, or in no orbital, as between the atoms. Most metals' empty p shells aren't projected on, so their neighbours' counts and shares take in part of that weight.", "These states are calculated without spin–orbit coupling, which would split Bi 6p and Sn 5p.", "The remaining notes are on the crystal's structure and ground state.", "r²SCAN puts grey tin, the reference for Sn, about 0.1 eV per atom too far below white tin, the metal (against the real difference in Mehl et al., arXiv:2010.07168). So a metal's formation energy can be about 0.1 eV too high for each Sn atom, as our fit to measured intermetallics also finds, with a wide scatter. That changes its energy above the hull only where elemental Sn is a competing phase."], "values": {"filled_shells": {"Ag 4d": {"electrons_per_atom": 9.8, "centre_eV": -4.99, "lower_mark_eV": -6.1, "upper_mark_eV": -3.8}, "Sn 5s": {"electrons_per_atom": 1.7, "centre_eV": -7.39, "lower_mark_eV": -9.0, "upper_mark_eV": -1.9}, "Sn 5p": {"electrons_per_atom": 3.2, "centre_eV": -3.12, "lower_mark_eV": -6.2, "upper_mark_eV": -0.5}, "Bi 6s": {"electrons_per_atom": 1.9, "centre_eV": -11.19, "lower_mark_eV": -12.1, "upper_mark_eV": -3.8}, "Bi 6p": {"electrons_per_atom": 3.8, "centre_eV": -3.36, "lower_mark_eV": -6.4, "upper_mark_eV": -0.6}}, "states_at_the_fermi_level_per_eV_per_atom": 0.31, "mean_states_per_eV_per_atom_in_ranges_from_the_fermi_level": {"−1.5 to 0 eV": 0.31, "−0.3 to 0 eV": 0.29, "0 to 0.3 eV": 0.29, "0 to 1.5 eV": 0.27}, "shares_at_the_fermi_level_percent": {"Bi 6p": 26, "Sn 5p": 24, "Ag 4d": 12, "Sn 5s": 3, "Bi 6s": 2, "the rest": 34}, "states_at_the_fermi_level_per_eV_per_atom_of_its_element": {"Ag 4d": 0.048, "Sn 5s": 0.069, "Sn 5p": 0.6, "Bi 6s": 0.038, "Bi 6p": 0.64}}, "structure": {"cell": {"a": 6.142, "c": 4.828}, "sites": [["Ag", "3j", 0.5101, 0.4899, 0], ["Ag", "3k", 0.8295, 0.1705, 0.5], ["Sn", "1a", 0, 0, 0], ["Bi", "1d", "1/3", "2/3", 0.5]], "relaxed_in": "r²SCAN", "starting_structure": "a calculated one from the Alexandria database"}, "ground_state": {"method": "r²SCAN", "program": "our DFT code", "energy_above_hull_meV_per_atom": 57, "magnetic_order": "none"}, "notes_on_the_results": {"notes": ["Within 1.5 eV of the Fermi level the density of states, per eV and atom and averaged over about 0.1 eV, is highest (0.36) at −1.30 eV. Within 1.5 eV of the Fermi level it is lowest (0.22) at +0.40 eV."]}, "run_times": {"this_property": ["Our DFT code, r²SCAN single point with density of states (8 atoms, 392 k-points, 2,366-point k-mesh for the density of states): 2.0 min on 4 vCPUs (Intel Xeon)."]}}